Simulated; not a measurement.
{"formula": "Sr2TbRuO6", "space_group": "P2_1/c", "property": "effective masses", "method": {"name": "r²SCAN without spin–orbit coupling or phonons, as the bare bands' conductivity masses, averaged over each edge's carriers at 300 K", "program": "Our DFT code and BoltzTraP2 26.3.1", "known_error": "We have no test on magnets or on bands as narrow as its holes', whose masses depend strongly on the functional, and whose real carriers often hop as small polarons."}, "notes": ["A carrier's mass is the harmonic mean over directions.", "The distance to the next band is the least at one k-point, among the states within 0.1 eV of the edge.", "Real 4f levels, which are left out, can lie within the gap, and then take the place of a band edge.", "The moments are held in their order, which a real crystal may have lost at 300 K. Another order, even of nearly the same energy, can halve or double a heavy mass.", "Values are capped at 50 mₑ. A heavier mass is only rough, and the interpolation's noise can make it far too light.", "Coordinates of k are in the reciprocal axes of the conventional cell.", "The remaining notes are on the crystal's structure and ground state.", "Tb is calculated as trivalent, with its 4f electrons held in the core, so their moment and levels are left out. Its PAW file is pslibrary's, regenerated with an added f projector that was set by agreement with VASP.", "Tb's filled 4f level can really lie above the anions' bands, and narrow the gap greatly.", "r²SCAN can choose the wrong magnetic order, or give one to a crystal that really has none."], "caution": "Some of these results are doubtful; see the notes after them.", "values": {"electron_mass_mₑ": 1.0, "electron_masses_by_direction_mₑ": {"along b": 0.61, "along a": 0.74, "normal to the ab plane": "over 50"}, "electron_density_of_states_mass_mₑ": 1.9, "effective_density_of_conduction_states_at_300_K_per_cm3": 6.7e+19, "conduction_bottom_at": "zone-boundary point k = (0, 0, 0.5)", "distance_to_the_next_conduction_band_of_its_spin_eV": 0.34, "hole_mass_mₑ": 3.7, "hole_masses_by_direction_mₑ": {"along b": 2.3, "along a": 2.8, "normal to the ab plane": "over 50"}, "hole_density_of_states_mass_mₑ": 5.0, "effective_density_of_valence_states_at_300_K_per_cm3": 2.8e+20, "valence_top_at": "zone-boundary point k = (0.5, 0.5, 0)", "distance_to_the_next_valence_band_of_its_spin_eV": 0.13}, "structure": {"cell": {"a": 5.777, "b": 5.828, "c": 9.99, "beta": 124.94}, "sites": [["Sr", "4e", 0.259, 0.0357, 0.7507], ["Tb", "2a", 0, 0, 0], ["Ru", "2d", 0.5, 0, 0.5], ["O", "4e", 0.1931, 0.019, 0.2677], ["O", "4e", 0.2703, 0.698, 0.0386], ["O", "4e", 0.3459, 0.23, 0.0408]], "relaxed_in": "r²SCAN", "starting_structure": "a measured one from the Crystallography Open Database"}, "ground_state": {"method": "r²SCAN", "program": "our DFT code", "energy_above_hull_meV_per_atom": 0, "magnetic_order_without_4f_moments": "antiferromagnetic"}, "notes_on_the_results": {"notes": ["Electrons, whose edge lies at the zone-boundary point k = (0, 0, 0.5): 0.61 mₑ along b, 0.74 along a and 170 normal to the ab plane, with a harmonic mean of 1.00. Their density-of-states mass, with all bands and valleys, is 1.93 mₑ. At the edge's own wavevector, the next band of its spin lies 0.56 eV higher. Among the states within 0.1 eV of the edge, that vertical distance falls to about 0.34 eV.", "Holes, whose edge lies at the zone-boundary point k = (0.5, 0.5, 0): 2.30 mₑ along b, 2.76 along a and 110 normal to the ab plane, with a harmonic mean of 3.72. Their density-of-states mass, with all bands and valleys, is 4.96 mₑ. At the edge's own wavevector, the next band of its spin lies 0.25 eV lower. Among the states within 0.1 eV of the edge, that vertical distance falls to about 0.13 eV.", "The gap of these bands, 1.12 eV, is well under HSE06's, 2.40, so their edges may be other states than the real ones, or have other shapes.", "The remaining notes are on the crystal's structure and ground state.", "Without a U, the gap in r²SCAN of a compound with moments on an open d shell can be several times too narrow.", "The ground state leaves out spin–orbit coupling, which is strong on Ru, and can change or remove the moments, and with them the order and any gap."]}, "run_times": {"this_property": ["Our DFT code, r²SCAN single point with band energies, 5 runs (20 atoms, 150 k-points, spin-polarised): from 34 s (bands at 101 k-points) to 56 s (bands at 320 k-points) on 16 vCPUs (AMD EPYC), summing to 3.9 min.", "BoltzTraP2, band interpolation and Boltzmann transport (20 atoms, 10 bands, 633 irreducible k-points): 12 s on 4 vCPUs (AMD EPYC).", "Together these used 62 vCPU-minutes."]}}